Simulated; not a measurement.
{"formula": "Y2Ni4PtGe3", "space_group": "P-4m2", "property": "relaxed structure and formation energy", "method": {"name": "r²SCAN", "program": "dft", "known_error": "On alloys and other crystals with few anions or none in our tests, it missed measured formation enthalpies by 0.05 eV per atom and volumes by 1.5% on average. Its competing phases and elements may have used any of our builds. Put on one zero, their energies agreed within 0.13 meV per atom in nine of ten, but about one magnetic run in fifty ended in another state."}, "notes": ["A learned potential took the relaxation's first steps, and DFT finished it. No distortion of lower symmetry was looked for, except any that an order of spins or orbitals brings, so the crystal may be unstable against one.", "The values with spin–orbit coupling rest on a further run, with no atom moved. All the others leave it out.", "The hull is built from a list of measured and predicted phases of these elements, in the same method. Most of those were relaxed by a learned potential and then loosely by DFT, which in a few left the potential's cell as it was.", "In our tests the cohesive energies of 22 transition metals missed by 0.4 eV per atom on average, and a compound carries its elements' errors in proportion.", "The states at the Fermi level are averaged over about 0.1 eV.", "A label such as Ni1 counts that element's sites, in the structure's order.", "The formation energy is relative to hcp Y (ferromagnetic in r²SCAN, unlike the real metal; the moments lower that metal by about 40 meV per Y atom), ferromagnetic fcc Ni, fcc Pt and diamond Ge.", "Our list of phases has no other structure of this formula, so none was compared."], "structure": {"cell": {"a": 4.002, "c": 9.948}, "sites": [["Y", "2g", 0, 0.5, 0.2506], ["Ni", "1a", 0, 0, 0], ["Ni", "1b", 0.5, 0.5, 0], ["Ni", "2g", 0, 0.5, 0.6436], ["Pt", "1c", 0.5, 0.5, 0.5], ["Ge", "1d", 0, 0, 0.5], ["Ge", "2g", 0, 0.5, 0.8742]], "relaxed_in": "r²SCAN", "before_relaxation": {"source": "a calculated one from the Alexandria database", "space_group": "P-4m2", "cell": {"a": 4.016, "c": 10.136}, "sites": [["Y", "2g", 0, 0.5, 0.2507], ["Ni", "1a", 0, 0, 0], ["Ni", "1b", 0.5, 0.5, 0], ["Ni", "2g", 0, 0.5, 0.6458], ["Pt", "1c", 0.5, 0.5, 0.5], ["Ge", "1d", 0, 0, 0.5], ["Ge", "2g", 0, 0.5, 0.8742]]}}, "values": {"formation_energy_eV_per_atom": -0.676, "energy_above_hull_meV_per_atom": 72, "cohesive_energy_eV_per_atom": 5.09, "band_gap_eV": 0.0, "states_at_fermi_level_per_eV_per_atom": 0.66, "unenhanced_sommerfeld_coefficient_mJ_per_K2_per_mol_of_atoms": 1.55, "density_g_per_cm3": 8.6, "volume_Å3_per_atom": 15.93, "magnetic_order": "none", "formation_energy_with_spin_orbit_eV_per_atom": -0.673, "band_gap_with_spin_orbit_eV": 0.0, "states_at_fermi_level_with_spin_orbit_per_eV_per_atom": 0.66, "dimensions_of_bonding": 3, "is_polar": false, "nearest_neighbours_Å": {"Ni–Ge": 2.29, "Ni–Pt": 2.46, "Y–Ni": 3.02}, "neighbours": {"Y": "8 Ni (4 at 3.02 and 4 at 3.20 Å), 6 Ge (4 at 3.09 and 2 at 3.19 Å) and 2 Pt at 3.19 Å [1 more Ge at 3.74 Å]", "Ni1 and Ni2": "4 Ge at 2.36 Å, 4 Ni at 2.83 Å and 4 Y at 3.20 Å", "Ni3": "3 Ge (1 at 2.29 and 2 at 2.46 Å), 2 Pt at 2.46 Å and 4 Y at 3.02 Å", "Pt": "4 Ni at 2.46 Å, 4 Ge at 2.83 Å and 4 Y at 3.19 Å [distorted cuboctahedron]", "Ge1": "4 Ni at 2.46 Å, 4 Pt at 2.83 Å and 4 Y at 3.19 Å [distorted cuboctahedron]", "Ge2": "5 Ni (1 at 2.29 and 4 at 2.36 Å) and 4 Y at 3.09 Å"}, "shortest_distances_of_other_pairs_Å": {"Ge–Ge": 3.78}, "lowest_mixture_of_other_formulas": [{"formula": "YNi5Ge3", "space_group": "Pnma", "share_of_atoms": 0.3, "formation_energy_eV_per_atom": -0.523, "structure_is_from": "the Materials Project"}, {"formula": "YPtGe", "space_group": "Pmmn", "share_of_atoms": 0.3, "formation_energy_eV_per_atom": -1.237, "structure_is_by_analogy": true}, {"formula": "YNi3Ge2", "space_group": "C2/m", "share_of_atoms": 0.2, "formation_energy_eV_per_atom": -0.621, "structure_is_from": "Alexandria"}, {"formula": "YNi4Ge", "space_group": "Cmmm", "share_of_atoms": 0.2, "formation_energy_eV_per_atom": -0.48, "structure_is_by_analogy": true}], "energy_above_that_mixture_meV_per_atom": 72}, "notes_on_the_results": {"notes": ["No lower state came from starting with parallel or opposed spins."]}, "run_times": {"relaxation_and_ground_state": ["The learned potential PET-OMat, first guess at the structure, which DFT may not use (10 atoms): 12 s on 4 vCPUs (AMD EPYC).", "r²SCAN single point, 10 runs: from 8 s (10 atoms, 196 k-points, light settings) to 49 s (20 atoms, 98 k-points, spin-polarised, light settings) on 4 vCPUs (AMD EPYC), summing to 3.1 min.", "r²SCAN single point, 2 runs (20 atoms, spin-polarised, light settings): 22 s (128 k-points) and 25 s (100 k-points) on 16 vCPUs (AMD EPYC).", "r²SCAN relaxation (10 atoms, 256 k-points, 6 steps): 9 s on 16 vCPUs (AMD EPYC).", "r²SCAN single point with band energies (10 atoms, 294 k-points, bands at 148 k-points): 8 s on 16 vCPUs (AMD EPYC).", "r²SCAN single point with density of states (10 atoms, 147 k-points, 1,176-point k-mesh for the density of states): 29 s on 4 vCPUs (AMD EPYC).", "r²SCAN+SOC single point with density of states (10 atoms, 147 k-points, 1,176-point k-mesh for the density of states): 31 s on 16 vCPUs (AMD EPYC).", "Together these used 40 vCPU-minutes."]}}